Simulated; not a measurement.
{"formula": "BaB2O4", "space_group": "R-3c", "property": "electronic permittivity and Born charges", "method": {"name": "HSE06 perturbation theory, with the ions held, on the structure from r²SCAN", "program": "dft", "known_error": "In our tests of HSE06 on 19 crystals without moments, the electronic permittivity was typically 2% from the measured one, and at worst 35% too low."}, "notes": ["The indices and the reflectance, at normal incidence, hold well below the gap and above the vibrations, and the polarisability is by Clausius and Mossotti's relation. A single permittivity is a mean over directions, and the single index and the reflectance follow from the mean electronic permittivity. The principal indices are listed lowest first, and the birefringence is their spread.", "Tensors have x along a and y in the plane of a and b, and a Born tensor is that of the atom at its site's listed position, with a row for each direction of the field. An element's sites are numbered in the structure's order.", "The structure's stability wasn't tested in HSE06.", "The remaining notes are on the crystal's structure and ground state.", "A real form can lie above another if it is made at high pressure or temperature. DFT can also misrank two forms, as r²SCAN puts rutile above anatase, and hcp Co above bcc.", "The gap in r²SCAN is typically 20 to 30% too narrow, by our tests."], "values": {"electronic_permittivity": 2.55, "refractive_index": 1.6, "principal_refractive_indices": [1.516, 1.634, 1.634], "birefringence": 0.118, "reflectance_below_the_gap": 0.053, "electronic_polarisability_Å3_per_formula_unit": 8.09, "electronic_permittivity_tensor": [[2.67, 0, 0], [0, 2.67, 0], [0, 0, 2.3]], "born_charges_e": [{"site": "Ba1", "mean": 2.66, "tensor": [[2.36, 0, 0], [0, 2.36, 0], [0, 0, 3.25]]}, {"site": "Ba2", "mean": 2.62, "tensor": [[2.84, 0, 0], [0, 2.84, 0], [0, 0, 2.19]]}, {"site": "B", "mean": 2.05, "tensor": [[2.38, -0.27, -0.02], [-0.35, 3.03, 0.05], [0.02, -0.04, 0.73]]}, {"site": "O1", "mean": -1.8, "tensor": [[-2.38, 0.25, -0.05], [0.26, -1.66, -0.14], [0.04, -0.21, -1.34]]}, {"site": "O2", "mean": -1.57, "tensor": [[-2.47, -0.49, 0.04], [-0.45, -1.56, 0.03], [0.02, 0.01, -0.66]]}]}, "measured": ["The measured refractive index is 1.53, for light polarised along c, by grain immersion in white light, on a powder (Swanson et al., NBS Monograph 25, Section 4, 1966).", "An index that is measured with visible or near-infrared light lies above its long-wavelength limit, and the more so the nearer the light is to the gap.", "Measured: refractive index 1.5534 (α, single crystal, at 532 nm, along c).", "Measured: refractive index 1.673 (α, single crystal, at 589.3 nm, in the basal plane).", "Measured: refractive index 1.6776 (α, single crystal, at 533 nm, in the basal plane).", "Measured: size of the birefringence 0.15 (α, single crystal, at 266 nm)."], "structure": {"cell": {"a": 7.247, "c": 39.425}, "sites": [["Ba", "6a", 0, 0, 0.25], ["Ba", "12c", 0, 0, 0.1506], ["B", "36f", 0.0347, 0.2115, 0.4621], ["O", "36f", 0.0098, 0.2704, 0.7974], ["O", "36f", 0.0333, 0.2051, 0.5388]], "relaxed_in": "r²SCAN", "starting_structure": "a measured one from the Crystallography Open Database"}, "ground_state": {"method": "r²SCAN", "program": "dft", "energy_above_hull_meV_per_atom": 8, "magnetic_order": "none"}, "notes_on_the_results": {"notes": ["The remaining notes are on the crystal's structure and ground state.", "The crystal lies 8 meV per atom above another structure of this formula, one from our own calculations in space group P2_1/c."]}, "run_times": {"this_property": ["HSE06 single point (42 atoms, 4 k-points): 11 s on 16 vCPUs (AMD EPYC).", "HSE06 DFPT permittivity and Born charges with their ground state (42 atoms, 4 k-points): 11 min on 16 vCPUs (AMD EPYC).", "Together these used 2.9 vCPU-hours."]}}